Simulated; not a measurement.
{"formula": "GaAlN2", "space_group": "P-4m2", "property": "point defect", "of": {"defect": "N vacancy"}, "method": {"name": "HSE06 supercell at one k-point, with the atoms held where r²SCAN left them after a search in PBEsol, and corrected for its size", "program": "VASP 6.6.1, with our DFT code for the band gap and the permittivities, and pydefect 0.10.1 for the correction", "known_error": "Seven anion vacancies' levels were 0.5 eV from measured ones on average."}, "notes": ["Charges from +3 to −3 were calculated, in a supercell of 72 atoms whose images lie 9.9 Å apart. There, at one mean-value k-point, away from Γ, VASP relaxed 19 defect structures with PBEsol, and then, with r²SCAN, the best at each charge that the defect held. A relaxation stops, often at its first step in the second functional, once it is predicted to gain under 4 meV more in the first or 8 meV in the second, and that gain is counted. One that runs out of steps may have up to 50 meV left. The size correction (after Kumagai and Oba) uses a static permittivity of 8.8 to 8.9 by axis.", "VASP then ran HSE06 on six of the defect's structures and on the perfect cell, with the atoms held. Those are the states that were stable in r²SCAN or might become so, and the hybrid hasn't tested any other charge. The valence-band top is the perfect cell's highest level, moved by r²SCAN's step from its k-point to the true top, and the gap of 4.2 eV is HSE06's by our DFT code.", "The remaining notes are on the crystal's structure and ground state.", "The gap in r²SCAN is typically 20 to 30% too narrow, by our tests."], "caution": "Some of these results are doubtful; see the notes after them.", "structure": {"cell": {"a": 3.139, "c": 4.423}, "sites": [["Ga", "1a", 0, 0, 0], ["Al", "1c", 0.5, 0.5, 0.5], ["N", "2g", 0, 0.5, 0.2609]], "relaxed_in": "r²SCAN", "starting_structure": "a calculated one from the Open Quantum Materials Database"}, "values": {"host_band_gap_eV": 4.17, "stable_charges": [3, 2, 1, 0, -1], "transition_levels": [{"charges": "+3/+2", "above_valence_band_eV": 0.47, "below_conduction_band_eV": 3.7}, {"charges": "+2/+1", "above_valence_band_eV": 0.59, "below_conduction_band_eV": 3.58}, {"charges": "+1/0", "above_valence_band_eV": 3.57, "below_conduction_band_eV": 0.6}, {"charges": "0/-1", "above_valence_band_eV": 4.01, "below_conduction_band_eV": 0.16}]}, "ground_state": {"method": "r²SCAN", "program": "our DFT code", "energy_above_hull_meV_per_atom": 16, "magnetic_order": "none"}, "notes_on_the_results": {"notes": ["As the Fermi level rises through the gap, the defect's charge goes from +3 to +2, then +1, then 0, then −1. (+3/+2) lies 0.47 eV above the valence-band top and 3.70 eV below the conduction-band bottom. (+2/+1) lies 0.59 eV above the valence-band top and 3.58 eV below the conduction-band bottom. (+1/0) lies 3.57 eV above the valence-band top and 0.60 eV below the conduction-band bottom. (0/−1) lies 4.01 eV above the valence-band top and 0.16 eV below the conduction-band bottom.", "Counting from the valence-band top, the study from r²SCAN's energies, in the same gap, has (+3/+2) at 0.43 eV; (+2/+1) at 0.63 eV; (+1/0) at 3.49 eV; (0/−1) at 4.08 eV.", "At a charge of +3, its 2 nearest Al (at first 1.89 Å away) move about 0.45 Å outwards, and its 2 nearest Ga (at first 1.95 Å away) move about 0.4 Å outwards. At a charge of +2, with one unpaired electron and 34% of the atoms' spin on two Ga and one N, its 2 nearest Al (at first 1.89 Å away) move about 0.25 Å outwards, and its 2 nearest Ga (at first 1.95 Å away) move about 0.15 Å outwards. At a charge of +1, its 2 nearest Al (at first 1.89 Å away) move about 0.15 Å outwards, and its 2 nearest Ga (at first 1.95 Å away) move about 0.05 Å inwards. At a charge of 0, with one unpaired electron and 43% of the atoms' spin on two Ga, its 2 nearest Al (at first 1.89 Å away) move about 0.05 Å outwards, and its 2 nearest Ga (at first 1.95 Å away) move about 0.1 Å inwards. At a charge of −1, its 2 nearest Al (at first 1.89 Å away) move about 0.05 Å inwards, and its 2 nearest Ga (at first 1.95 Å away) move about 0.15 Å inwards.", "The charge +2 is stable by only 0.06 eV, which is within this method's error, so it may not be stable at all. HSE06 often makes so wide a gap too narrow, by a few tenths of an eV or, in the widest, by over 2 eV, so levels may lie further from one edge or both than is given, and one just inside the true gap may be missed.", "The remaining notes are on the crystal's structure and ground state.", "Another structure of this formula, one from the Materials Project in space group P3m1, lies 8 meV per atom below the crystal."]}, "run_times": {"this_property": ["Our DFT code, r²SCAN single point (4 atoms, 192 k-points): 4 s on 4 vCPUs (Intel Xeon).", "Our DFT code, HSE06 single point with band energies (4 atoms, 108 k-points, bands at 1 k-point): 6 s on 16 vCPUs (Intel Xeon).", "Our DFT code, r²SCAN single point with band energies (4 atoms, 567 k-points, bands at 4 k-points): 5 s on 4 vCPUs (Intel Xeon).", "Our DFT code, r²SCAN DFPT Γ-point phonons, permittivity and Born charges with their ground state (4 atoms, 192 k-points, further k-points of its own for the field's response): 11 s on 4 vCPUs (AMD EPYC).", "pydefect, finite-size charge corrections, 27 runs: 2 s each on 4 vCPUs (AMD EPYC), summing to 54 s.", "Its runs, timed or not, include those on the perfect crystal, and the semilocal search for the defect's structures."]}}